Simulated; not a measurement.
{"formula": "RbLi2PuI6", "space_group": "R3", "property": "relaxed structure and formation energy", "method": {"name": "r²SCAN+rVV10", "program": "dft", "known_error": "On compounds of Pa to Cm in our tests, with or without rVV10, it missed over 50 measured formation enthalpies by 0.07 to 0.08 eV per atom and 147 volumes by 2.2% on average."}, "notes": ["A learned potential took the relaxation's first steps, and DFT finished it. No distortion of lower symmetry was looked for, except any that an order of spins or orbitals brings, so the crystal may be unstable against one.", "The values with spin–orbit coupling rest on a further run, with no atom moved and the spins started along c. All the others leave it out. With Pa to Cm we haven't tested the coupling's effect on the formation energy against measurement, and it can differ much between functionals and between programs.", "The hull is built from a list of measured and predicted phases of these elements, in the same method. Most of those were relaxed by a learned potential and then loosely by DFT, which in a few left the potential's cell as it was.", "In our tests the cohesive energies of Th to Cm missed by up to 1 eV per atom.", "The density takes Pu's mass number as 244.", "A label such as Li1 counts that element's sites, in the structure's order.", "The formation energy is relative to bcc Rb, bcc Li, distorted δ-Pu (not its usual form, antiferromagnetic in r²SCAN+rVV10, unlike the real metal) and solid I₂.", "Our list of phases has no other structure of this formula, so none was compared.", "A partly filled 5f shell has several states in r²SCAN, and a calculation can end in one that is up to 0.1 eV per atom above the lowest, with another gap and another ranking of the magnetic orders.", "The moments on plutonium are the spins alone, without the orbital moment, which opposes the spin and is usually as large or larger. The real moments on plutonium, and their order, may be quite different, or they may vanish. With five 5f electrons plutonium's real moment is about 1 μB at most, and with six it is zero, so a larger spin here doesn't mean a larger real moment.", "Plutonium has no stable isotope, so this crystal is radioactive.", "With spin–orbit coupling a gap in r²SCAN+rVV10 is usually too narrow, so it needn't be nearer the real one than the gap without.", "r²SCAN+rVV10 can choose the wrong magnetic order, or give one to a crystal that really has none."], "caution": "Some of these results are doubtful; see the notes after them.", "structure": {"cell": {"a": 7.896, "c": 21.221}, "sites": [["Rb", "3a", 0, 0, 0], ["Li", "3a", 0, 0, 0.2055], ["Li", "3a", 0, 0, 0.7176], ["Pu", "3a", 0, 0, 0.5271], ["I", "9b", 0.0043, 0.3542, 0.4591], ["I", "9b", 0.0905, 0.7559, 0.2889]], "relaxed_in": "r²SCAN+rVV10", "before_relaxation": {"source": "a calculated one from the Alexandria database", "space_group": "R3", "cell": {"a": 7.978, "c": 21.945}, "sites": [["Rb", "3a", 0, 0, 0], ["Li", "3a", 0, 0, 0.2044], ["Li", "3a", 0, 0, 0.7143], ["Pu", "3a", 0, 0, 0.524], ["I", "9b", 0.0061, 0.3486, 0.4557], ["I", "9b", 0.0942, 0.7556, 0.284]]}}, "values": {"formation_energy_eV_per_atom": -1.423, "energy_above_hull_meV_per_atom": 50, "cohesive_energy_eV_per_atom": 3.07, "band_gap_eV": 1.04, "gap_is_direct": true, "least_direct_gap_eV": 1.04, "density_g_per_cm3": 4.8, "volume_Å3_per_atom": 38.2, "magnetic_order": "ferromagnetic", "kind_of_order_is_decided_in_this_method": false, "net_moment_μB_per_formula_unit": 5.0, "formation_energy_with_spin_orbit_eV_per_atom": -1.398, "band_gap_with_spin_orbit_eV": 0.9, "dimensions_of_bonding": 3, "is_polar": true, "nearest_neighbours_Å": {"Li–I": 2.96, "Pu–I": 3.1, "Rb–I": 3.47}, "neighbours": {"Rb": "6 I (3 at 3.47 and 3 at 3.72 Å) [RbI₆ octahedron, angles 74 to 113°]", "Li1": "6 I (3 at 2.96 and 3 at 3.09 Å) [LiI₆ octahedron, angles 83 to 97°]", "Li2": "6 I (3 at 2.99 and 3 at 3.10 Å) [LiI₆ octahedron, angles 82 to 99°]", "Pu": "6 I (3 at 3.10 and 3 at 3.13 Å) [PuI₆ octahedron, angles 80 to 100°]", "I1": "2 Li at 2.99 and 3.09 Å, 1 Pu at 3.13 Å and 1 Rb at 3.72 Å", "I2": "2 Li at 2.96 and 3.10 Å, 1 Pu at 3.10 Å and 1 Rb at 3.47 Å"}, "lowest_mixture_of_other_formulas": [{"formula": "LiI", "space_group": "Fm-3m", "share_of_atoms": 0.4, "formation_energy_eV_per_atom": -1.365, "structure_is_from": "the Materials Project"}, {"formula": "Rb2PuI5", "space_group": "Pnma", "share_of_atoms": 0.4, "formation_energy_eV_per_atom": -1.611, "structure_is_by_analogy": true}, {"formula": "PuI3", "space_group": "Cmcm", "share_of_atoms": 0.2, "formation_energy_eV_per_atom": -1.414, "structure_is_from": "the Materials Project"}], "energy_above_that_mixture_meV_per_atom": 50}, "notes_on_the_results": {"notes": ["Through its 6 I, Li1 shares edges with 3 Pu, and corners with 6 Li (Li–I–Li 135 to 157°). Through its 6 I, Li2 shares a face with 1 Pu, and corners with 6 Li (Li–I–Li 135 to 157°) and 3 Pu. Through its 6 I, Pu shares a face with 1 Li, edges with 3 Li, and corners with 3 Li. That count leaves out Rb.", "The magnetic order is undecided, since the lowest states are too close to rank with confidence.", "A distortion to a lower symmetry strains the crystal by up to 0.3% and shifts atoms by up to 0.05 Å, which is averaged out in the structure that is given. Before that averaging, Pu has 6 I at 3.09 to 3.15 Å.", "The band gap is direct, at the zone-boundary point k = (0, 0.5, 1). Both edges of the gap belong to the majority spin. The valence bands are as high at the zone-boundary point k = (0.5, 0, 0.5), to within 0.01 eV. r²SCAN puts the filled 5f levels of plutonium too high and the empty ones too low, so the real gap may be much wider than r²SCAN's, as it was by 1.5 to 2 eV in our tests of three dioxides. Here k is in the reciprocal axes of the conventional cell."]}, "run_times": {"relaxation_and_ground_state": ["The learned potential PET-OMat, first guess at the structure, which DFT may not use (10 atoms): 12 s on 4 vCPUs (AMD EPYC).", "r²SCAN+rVV10 single point, 2 runs (10 atoms, spin-polarised): 58 s (50 k-points, light settings) and 2.1 min (3×3×3 k-mesh) on 4 vCPUs (Intel Xeon).", "r²SCAN+rVV10 single point, 8 runs (spin-polarised): from 19 s (10 atoms, 4×4×4 k-mesh, light settings) to 29 min (40 atoms, 16 k-points, light settings) on 16 vCPUs, summing to 65 min.", "r²SCAN+rVV10 relaxation, 4 runs (spin-polarised): from 3.5 min (10 atoms, 100 k-points, 2 steps) to 16 min (20 atoms, 60 k-points, 2 steps) on 16 vCPUs (Intel Xeon), summing to 41 min.", "r²SCAN+rVV10 relaxation (20 atoms, 18 k-points, spin-polarised, 10 steps): 23 min on 32 vCPUs (Intel Xeon).", "r²SCAN+rVV10 relaxation, with its SCF unconverged (20 atoms, 18 k-points, spin-polarised): 7.0 min on 16 vCPUs (Intel Xeon).", "r²SCAN+rVV10 single point with band energies, 3 runs (10 atoms, spin-polarised): from 6.3 min (3×3×3 k-mesh, bands at 21 k-points) to 10 min (5×5×5 k-mesh, bands at 55 k-points) on 16 vCPUs (Intel Xeon), summing to 25 min.", "r²SCAN+rVV10+SOC single point with band energies, 2 runs (10 atoms, 3×3×3 k-mesh): 8.5 min (bands at 21 k-points) and 32 min (with a search for the band edges over many further k-points) on 16 vCPUs (Intel Xeon).", "Together these used 60 vCPU-hours."]}}